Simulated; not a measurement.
{"formula": "CsOsHCl6", "space_group": "P-1", "property": "band gap", "method": {"name": "HSE06, without phonons or spin–orbit coupling", "program": "dft", "known_error": "In our one test on a magnet of a 4d or 5d metal HSE06's gap was about 2 eV wider than the measured one, and in 44 magnetic insulators of 3d metals it missed by 0.7 eV on average."}, "notes": ["Whether the gap is direct is judged in the zone of the magnetic cell, which is twice as large as the crystal's primitive cell and folds its bands.", "Spin–orbit coupling, which is left out, may change this gap.", "The remaining notes are on the crystal's structure and ground state.", "The magnetic orders were compared without spin–orbit coupling, which is strong on Os, and can change which is lowest.", "r²SCAN+rVV10 can choose the wrong magnetic order, or give one to a crystal that really has none."], "caution": "The crystal's structure or ground state is in some doubt; see the notes after the results.", "structure": {"cell": {"a": 6.037, "b": 6.115, "c": 6.298, "alpha": 79, "beta": 78.17, "gamma": 94.22}, "sites": [["Cs", "1a", 0, 0, 0], ["Os", "1h", 0.5, 0.5, 0.5], ["H", "1g", 0, 0.5, 0.5], ["Cl", "2i", 0.1637, 0.3247, 0.4375], ["Cl", "2i", 0.2929, 0.5631, 0.8307], ["Cl", "2i", 0.4277, 0.8418, 0.306]], "relaxed_in": "r²SCAN+rVV10", "starting_structure": "a calculated one from the Alexandria database"}, "values": {"band_gap_eV": 1.59, "gap_type": "indirect", "least_direct_gap_eV": 1.67, "band_gap_with_spin_orbit_eV": null}, "ground_state": {"method": "r²SCAN+rVV10", "program": "dft", "energy_above_hull_meV_per_atom": 38, "band_gap_eV": 0.53, "band_gap_with_spin_orbit_eV": 0.5, "magnetic_order": "antiferromagnetic"}, "notes_on_the_results": {"notes": ["HSE06 with spin–orbit coupling isn't set up here for magnets. The change that the coupling makes in r²SCAN+rVV10 would leave a gap of 1.57 eV, but what it does to this partly filled shell there needn't hold in HSE06.", "The remaining notes are on the crystal's structure and ground state.", "By the formula's charges, its Os has four 5d electrons, and in an octahedron spin–orbit coupling usually leaves such an ion with no moment (J = 0). So the real crystal may well have no moments on Os, and no order of them. In our tests K₂OsBr₆ and Ba₂YIrO₆ kept their moments even with the coupling, though both are really non-magnetic (Warzanowski et al., doi:10.1103/PhysRevB.108.125120, 2023; and Hammerath et al., arXiv:1707.06027, 2017)."]}, "run_times": {"this_property": ["HSE06 single point with band energies (18 atoms, 3×3×3 k-mesh, bands at 9 k-points, spin-polarised): 86 s on 32 vCPUs (Intel Xeon)."]}}